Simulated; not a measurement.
{"formula": "NaLi2InCl6", "space_group": "R3", "property": "orbital make-up of the electronic states", "method": {"name": "r²SCAN, with Löwdin's projections of the states", "program": "our DFT code", "known_error": "In our tests on 61 crystals, our DFT code and VASP agreed within 0.05 eV on a centre and 1 point on a share nine times in ten, but another choice of orbitals often changes a share by 10 to 60% of itself, and typically moves a centre by 0.1 eV, or by 0.3 for an early metal's d and 0.7 for a metal's p."}, "notes": ["Our DFT code projects the states on free atoms' orbitals, made orthogonal by Löwdin's method, and our own script averages over energy, so counts and shares are approximate.", "A shell's centre is the mean energy of the middle 80% of its filled states, over all its element's atoms, and its marks are the means around their 10% and 90% points. Its count includes its share of the bonds, so a formally empty shell has one too.", "Energies are from the valence-band top, and states are counted down to −17 eV. A shell may have gaps between its marks, so its centre is a mean and needn't be a level. Weight in a distant band can pull a mark far out, and the centre too.", "The shares of the highest filled and the lowest empty state are means over any states that are degenerate with them. Those within 0.3 eV can differ, since a flatter band nearby can outweigh that state.", "The rest of the states lies in shells that aren't named, such as most elements' outer s, or in no orbital, as between the atoms. Most metals' empty p shells aren't projected on, so their neighbours' counts and shares take in part of that weight.", "These states are calculated without spin–orbit coupling, which would split In 5p.", "The remaining notes are on the crystal's structure and ground state.", "The gap of a halide in r²SCAN is typically 25 to 35% too narrow, by our tests."], "structure": {"cell": {"a": 6.516, "c": 18.01}, "sites": [["Na", "3a", 0, 0, 0], ["Li", "3a", 0, 0, 0.1976], ["Li", "3a", 0, 0, 0.7035], ["In", "3a", 0, 0, 0.5102], ["Cl", "9b", 0.003, 0.3429, 0.7713], ["Cl", "9b", 0.045, 0.6955, 0.2659]], "relaxed_in": "r²SCAN", "starting_structure": "a calculated one from the Alexandria database"}, "values": {"filled_shells": {"In 5s": {"electrons_per_atom": 0.8, "centre_eV": -5.58, "lower_mark_eV": -13.8, "upper_mark_eV": -4.3}, "In 5p": {"electrons_per_atom": 1.4, "centre_eV": null, "lower_mark_eV": null, "upper_mark_eV": -1.9}, "Cl 3p": {"electrons_per_atom": 5.6, "centre_eV": -1.08, "lower_mark_eV": -2.7, "upper_mark_eV": -0.2}}, "shares_within_0.3_eV_of_the_valence_band_top_percent": {"Cl 3p": 99, "the rest": 1}, "shares_within_0.3_eV_of_the_conduction_band_bottom_percent": {"In 5s": 48, "Cl 3p": 32, "In 5p": 1, "the rest": 19}, "shares_of_the_highest_filled_state_percent": {"Cl 3p": 99, "the rest": 1}, "shares_of_the_lowest_empty_state_percent": {"In 5s": 43, "Cl 3p": 26, "In 5p": 1, "the rest": 30}}, "ground_state": {"method": "r²SCAN", "program": "our DFT code", "energy_above_hull_meV_per_atom": 10, "magnetic_order": "none"}, "notes_on_the_results": {"notes": ["Part of In 5p lies far down, among the s bands, which pull its lower mark down to −13.5 eV, and can pull its centre too, which comes out at −6.68 eV, so neither is given as a value."]}, "run_times": {"this_property": ["Our DFT code, r²SCAN single point with density of states (10 atoms, 5×5×5 k-mesh, 11×11×11 k-mesh for the density of states): 36 s on 16 vCPUs (Intel Xeon)."]}}